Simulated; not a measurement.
{"formula": "La6CoIr", "space_group": "R-3", "property": "relaxed structure and formation energy", "method": {"name": "r²SCAN", "program": "dft", "known_error": "On magnetic metals in our tests, it missed measured formation enthalpies by 0.08 eV per atom and volumes by 2% on average. Its competing phases and elements may have used any of our builds. Put on one zero, their energies agreed within 0.13 meV per atom in nine of ten, but about one magnetic run in fifty ended in another state."}, "notes": ["A learned potential took the relaxation's first steps, and DFT finished it. No distortion of lower symmetry was looked for, except any that an order of spins or orbitals brings, so the crystal may be unstable against one.", "The values with spin–orbit coupling rest on a further run, with no atom moved and the spins started along c. All the others leave it out.", "The hull is built from a list of measured and predicted phases of these elements, in the same method. Most of those were relaxed by a learned potential and then loosely by DFT, which in a few left the potential's cell as it was.", "In our tests the cohesive energies of 22 transition metals missed by 0.4 eV per atom on average, and a compound carries its elements' errors in proportion.", "The states at the Fermi level are averaged over about 0.1 eV.", "The formation energy is relative to double hcp La, ferromagnetic fcc Co (lower in r²SCAN than its usual form) and fcc Ir.", "Our list of phases has no other structure of this formula, so none was compared.", "r²SCAN puts the magnetic metals Cr, Fe and Co too low in energy beside many of their compounds, so one that has been made can seem unstable, most of all where that element is among its competing phases. In our tests, the formation energies of CoSb, Co₂P, Zr₂Co, HfCo₂, FeGe, FeSi and Cr₃Si lay about 0.1 to 0.2 eV per atom above measured ones, but those of Pt's alloys with Cr or Fe (CrPt₃, FePt, FePt₃ and Fe₃Pt) lay about as far below."], "caution": "Some of these results are doubtful; see the notes after them.", "values": {"formation_energy_eV_per_atom": -0.231, "energy_above_hull_meV_per_atom": 64, "cohesive_energy_eV_per_atom": 4.66, "band_gap_eV": 0.0, "states_at_fermi_level_per_eV_per_atom": 0.87, "unenhanced_sommerfeld_coefficient_mJ_per_K2_per_mol_of_atoms": 2.06, "density_g_per_cm3": 6.57, "volume_Å3_per_atom": 34.25, "magnetic_order": "ferromagnetic", "kind_of_order_is_decided_in_this_method": false, "net_moment_μB_per_formula_unit": 0.09, "formation_energy_with_spin_orbit_eV_per_atom": -0.223, "band_gap_with_spin_orbit_eV": 0.0, "dimensions_of_bonding": 3, "is_polar": false, "nearest_neighbours_Å": {"La–Co": 2.78, "La–Ir": 2.87}, "neighbours": {"La": "1 Co at 2.78 Å, 1 Ir at 2.87 Å (Co–La–Ir 133°) and 12 La at 3.91 to 4.11 Å", "Co": "6 La at 2.78 Å [octahedron]", "Ir": "6 La at 2.87 Å [octahedron]"}, "lowest_mixture_of_other_formulas": [{"formula": "La4Co", "space_group": "I4_1/amd", "share_of_atoms": 0.521, "formation_energy_eV_per_atom": -0.05, "structure_is_from": "Alexandria"}, {"formula": "La5Ir2", "space_group": "C2/c", "share_of_atoms": 0.438, "formation_energy_eV_per_atom": -0.608, "structure_is_from": "the Materials Project"}, {"formula": "LaCo", "space_group": "P6_3/mmc", "share_of_atoms": 0.042, "formation_energy_eV_per_atom": -0.07, "structure_is_from": "our own calculations"}], "energy_above_that_mixture_meV_per_atom": 64}, "structure": {"cell": {"a": 6.895, "c": 19.965}, "sites": [["La", "18f", -0.0006, 0.3269, 0.9185], ["Co", "3a", 0, 0, 0], ["Ir", "3b", 0, 0, 0.5]], "relaxed_in": "r²SCAN", "before_relaxation": {"source": "a calculated one from the Alexandria database", "space_group": "R-3", "cell": {"a": 6.896, "c": 19.935}, "sites": [["La", "18f", 0.0012, 0.3286, 0.9184], ["Co", "3a", 0, 0, 0], ["Ir", "3b", 0, 0, 0.5]]}}, "notes_on_the_results": {"notes": ["The magnetic order is undecided, since the lowest states are too close to rank with confidence. DFT often gives a metal weak moments that the real one lacks, so this one's may not be real.", "Its states at the Fermi level have no value with spin–orbit coupling, since the ground state and the further runs with it and without it don't all have the same net moment, which may or may not be the coupling's doing."]}, "run_times": {"relaxation_and_ground_state": ["The learned potential PET-OMat, first guess at the structure, which DFT may not use (8 atoms): 10 s on 4 vCPUs (AMD EPYC).", "r²SCAN single point, 5 runs (8 atoms): from 19 s (5×5×5 k-mesh, light settings) to 69 s (128 k-points, spin-polarised, light settings) on 4 vCPUs (Intel Xeon), summing to 3.4 min.", "r²SCAN single point, 5 runs (spin-polarised): from 18 s to 85 s (both of those: 16 atoms, 64 k-points, light settings) on 16 vCPUs, summing to 4.4 min.", "r²SCAN relaxation, 2 runs (8 atoms, 196 k-points, spin-polarised, 5 steps): 48 to 64 s each on 16 vCPUs (Intel Xeon).", "r²SCAN single point with band energies (8 atoms, 7×7×7 k-mesh, bands at 138 k-points, spin-polarised): 38 s on 16 vCPUs (AMD EPYC).", "r²SCAN single point with density of states (8 atoms, 81 k-points, 648-point k-mesh for the density of states, spin-polarised): 49 s on 16 vCPUs (AMD EPYC).", "r²SCAN+SOC single point with density of states (8 atoms, 81 k-points, 648-point k-mesh for the density of states): 2.8 min on 16 vCPUs (Intel Xeon).", "Together these used 3.0 vCPU-hours."]}}